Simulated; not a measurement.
{"formula": "Ag6ZnSn", "space_group": "P-1", "property": "Mössbauer parameters", "of": {"nucleus": "119Sn"}, "method": {"name": "r²SCAN", "program": "dft", "known_error": "In our tests its isomer shifts missed 27 measured ones by 0.12 mm/s on average, and its splittings were typically a quarter off, and too large for tin(II)."}, "notes": ["The parameters are for atoms at rest. Velocities are for the γ ray of 23.87 keV. The splitting has the sign of eQVzz, for the excited level's tabulated quadrupole moment Q of −132 mb (Stone, IAEA, INDC(NDS)-0833, 2021).", "The isomer shift is against CaSnO₃ or SnO₂, from the density at the nucleus by a straight line that is fitted to the measured shifts of 27 sites. How well it ranks similar crystals hasn't been tested.", "Spin–orbit coupling is left out, which can move the gradients at and beside Sn. In our tests it moved some heavy elements' by next to nothing, and Bi's in Bi₂Se₃ by over half.", "The remaining notes are on the crystal's structure and ground state.", "The crystal's structure is within 0.1 Å of space group R-3.", "r²SCAN puts grey tin, the reference for Sn, about 0.1 eV per atom too far below white tin, the metal (against the real difference in Mehl et al., arXiv:2010.07168). So a metal's formation energy can be about 0.1 eV too high for each Sn atom, as our fit to measured intermetallics also finds, with a wide scatter. That changes its energy above the hull only where elemental Sn is a competing phase."], "structure": {"cell": {"a": 5.275, "b": 5.299, "c": 5.303, "alpha": 93.51, "beta": 93.87, "gamma": 93.79}, "sites": [["Ag", "2i", 0.0399, 0.4337, 0.7522], ["Ag", "2i", 0.2484, 0.959, 0.567], ["Ag", "2i", 0.4355, 0.7515, 0.0399], ["Zn", "1a", 0, 0, 0], ["Sn", "1h", 0.5, 0.5, 0.5]], "relaxed_in": "r²SCAN", "starting_structure": "a calculated one from the Alexandria database"}, "values": {"sites": {"Sn": {"isomer_shift_mm_per_s": 2.12, "quadrupole_splitting_mm_per_s": -0.79, "Vzz_1e21_V_per_m2": 9.54, "asymmetry": 0.04, "Vzz_axis": "at 73° to its shortest bond (to Ag)"}}}, "ground_state": {"method": "r²SCAN", "program": "dft", "energy_above_hull_meV_per_atom": 79, "magnetic_order": "none"}, "notes_on_the_results": {"notes": ["By Löwdin's projections, Sn's valence shell holds 1.68 s and 3.28 p electrons, of which the p orbital along the axis of Vzz holds 1.04 electrons, and the two across it 1.12 each on average. These counts move charge from anions to cations, so they compare only between sites with like neighbours, and to about 0.03 electron. In our tests an imbalance of under 0.2 electron followed the gradient poorly. In a few test crystals an s electron was worth about +3.6 mm/s of shift, and a p electron −0.4.", "The remaining notes are on the crystal's structure and ground state.", "Another structure of this formula, one from Alexandria in space group Amm2, lies 36 meV per atom below the crystal."]}, "run_times": {"this_property": ["r²SCAN single point with electric field gradients, 2 runs (8 atoms): 59 s (1,344 k-points) and 2.0 min (2,880 k-points) on 16 vCPUs (Intel Xeon).", "r²SCAN single point (8 atoms, 640 k-points): 34 s on 16 vCPUs (Intel Xeon).", "Together these used 57 vCPU-minutes."]}}